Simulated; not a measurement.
{"formula": "MoO3", "space_group": "Pc", "property": "band gap", "method": {"name": "HSE06, without phonons or spin–orbit coupling, but for the values that name the coupling", "program": "dft", "known_error": "In our tests on 25 oxides of early transition metals to which it gave 2 to 4 eV, HSE06 missed the measured gap, mostly an edge of absorption, by 0.4 eV on average, and was usually too wide."}, "notes": ["Coordinates of k are in the reciprocal axes of the conventional cell."], "caution": "The crystal's structure or ground state is in some doubt; see the notes after the results.", "structure": {"cell": {"a": 8.363, "b": 4.878, "c": 5.328, "beta": 112.34}, "sites": [["Mo", "2a", 0, 0.23, 0], ["Mo", "2a", 0.4989, 0.2696, 0.2446], ["O", "2a", -0.024, 0.5398, 0.1695], ["O", "2a", 0.107, -0.0299, 0.8019], ["O", "2a", 0.2937, 0.39, 0.1203], ["O", "2a", 0.482, 0.0244, 0.9339], ["O", "2a", 0.6026, 0.5064, 1.0299], ["O", "2a", 0.8024, 0.0815, 0.8817]], "relaxed_in": "r²SCAN+rVV10", "starting_structure": "a calculated one from the Materials Project"}, "values": {"band_gap_eV": 2.39, "gap_type": "direct", "valence_top_at": "Γ", "conduction_bottom_at": "Γ", "least_direct_gap_eV": 2.39, "band_gap_with_spin_orbit_eV": 2.39}, "measured": ["Measured on MoO3 (orthorhombic alpha-MoO3, Pnma): band gap 3.2 eV.", "Measured on MoO3 (Pnma): band gap 2.9 eV (crystalline).", "Measured on MoO3 (α, orthorhombic, Pnma): optical gap 3.1 eV (powder, 298 K, approximate, UV-Vis diffuse reflectance).", "Measured on MoO3 (orthorhombic alpha-MoO3, Pnma): smallest direct gap 3.2 eV (nanostructure, diffuse reflectance spectroscopy)."], "ground_state": {"method": "r²SCAN+rVV10", "program": "dft", "energy_above_hull_meV_per_atom": 79, "band_gap_eV": 1.56, "magnetic_order": "none"}, "notes_on_the_results": {"notes": ["The valence bands are as high at the zone-boundary point k = (0.5, 0, 0), to within 0.01 eV.", "Spin–orbit coupling doesn't change the gap in r²SCAN on this structure, and so is taken not to change HSE06's.", "The remaining notes are on the crystal's structure and ground state.", "The crystal's relaxation moved far from the starting structure.", "The crystal lies 79 meV per atom above another structure of this formula, in space group P2_1/c."]}, "run_times": {"this_property": ["HSE06 single point with band energies (16 atoms, 48 k-points, bands at 3 k-points): 31 s on 16 vCPUs (AMD EPYC).", "r²SCAN single point (16 atoms, 48 k-points): 11 s on 4 vCPUs (AMD EPYC).", "r²SCAN single point (16 atoms, 192 k-points): 12 s on 16 vCPUs (Intel Xeon).", "r²SCAN single point with band energies (16 atoms, 48 k-points, bands at 113 k-points): 10 s on 16 vCPUs (AMD EPYC).", "r²SCAN single point with band energies, 2 runs (16 atoms, 48 k-points): 9 s (bands at 10 k-points) and 16 s (bands at 25 k-points) on 4 vCPUs (AMD EPYC).", "r²SCAN+SOC single point with band energies (16 atoms, 48 k-points, with a search for the band edges over many further k-points): 42 s on 16 vCPUs (AMD EPYC).", "Together these used 28 vCPU-minutes.", "Of these, the runs added for a study of the band edges with spin–orbit coupling (methods run: r²SCAN, r²SCAN+SOC) used 19 vCPU-minutes.", "A calculation may also rest on runs that weren't added for it."]}}